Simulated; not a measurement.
{"formula": "Mn2SiO3(OH)2·H2O", "space_group": "Pca2_1", "property": "altermagnetism and spin splitting", "method": {"name": "r²SCAN+U+rVV10 (U = 1.7 eV on Mn)", "program": "dft", "known_error": "Its classing of a given order agreed with a second analysis for all 137 antiferromagnets in our tests, and r²SCAN overstated the largest splitting by 40% in the one metal that we set against photoemission (Yang et al., arXiv:2405.12575)."}, "notes": ["These values belong to the calculated collinear order, which may well not be the real one, and another order would have others.", "The remaining notes are on the crystal's structure and ground state.", "In our tests on oxides of divalent Mn or Ni, the gap in r²SCAN with a U was mostly too narrow, by up to 1.8 eV.", "r²SCAN+U+rVV10 can choose the wrong magnetic order, or give one to a crystal that really has none."], "caution": "Some of these results are doubtful; see the notes after them.", "structure": {"cell": {"a": 12.672, "b": 7.178, "c": 5.322}, "sites": [["Mn", "4a", 0.0409, 0.1696, 0], ["Mn", "4a", 0.1891, 0.183, 0.4797], ["H", "4a", -0.0006, 0.334, 0.5038], ["H", "4a", 0.0636, 0.4804, 0.6795], ["H", "4a", 0.1187, 0.889, 0.2335], ["H", "4a", 0.1818, 0.4601, 0.1288], ["Si", "4a", 0.1855, 0.7879, 0.7949], ["O", "4a", 0.0518, 0.3432, 0.6446], ["O", "4a", 0.0727, 0.6913, 0.7492], ["O", "4a", 0.0754, 0.9851, 0.3078], ["O", "4a", 0.1762, 0.3256, 0.1316], ["O", "4a", 0.1818, 0.0124, 0.8076], ["O", "4a", 0.2307, 0.7172, 0.0738]], "relaxed_in": "r²SCAN+U+rVV10 (U = 1.7 eV on Mn)", "starting_structure": "a measured one from the Crystallography Open Database"}, "values": {"is_altermagnet": true, "largest_spin_moment_within_a_sphere_μB": 4.21, "wave_type": "d", "mean_splitting_in_the_top_1_eV_of_filled_states_eV": 0.008, "mean_splitting_in_the_bottom_1_eV_of_empty_states_eV": 0.011, "largest_splitting_in_those_filled_states_eV": 0.041, "is_clearly_below_other_sorts_of_order": false, "best_other_order_less_best_altermagnet_meV_per_magnetic_atom": -0.1}, "ground_state": {"method": "r²SCAN+U+rVV10", "program": "dft", "energy_above_hull_meV_per_atom": 0, "magnetic_order": "antiferromagnetic"}, "notes_on_the_results": {"notes": ["In the calculated order, spins are opposed in all of the Mn2–Mn2 pairs at 3.08 Å and in none of the Mn1–Mn2 pairs at 3.17 Å. An element's sites are numbered as they come in the structure. The real crystal's pattern can be another.", "It is an altermagnet, of d-wave type. No translation or inversion takes one spin's atoms to the other's, but a twofold screw rotation does. So the two spins' bands are split, with a sign that changes across two surfaces through Γ. Of the orders that were searched, the best that isn't an altermagnet lies within 0.5 meV per Mn of it, which is too close to rank. That compares the best order of each sort on the structure and k-points of the search's rougher runs, and so leaves out what each gains by relaxing. An order that alternates from cell to cell is no altermagnet. For each of the 7 distinct ways to double the cell, the one that is most like this order was also run, with no atom moved from this order's own relaxed structure. The lowest of those, which alternates across the (010) planes, lies within 0.5 meV per Mn of it, which is too close to rank. The energy that is given for the best other order counts the lowest of the doubled cells too.", "The splittings leave out spin–orbit coupling, and are between each band and the same band of the other spin at its k-point. A mean splitting is over a mesh of 251 k-points that is skewed to keep off the planes where symmetry allows no splitting. The largest splitting found in the top 1 eV of the filled states is 0.041 eV, between −0.69 and −0.64 eV from the valence top, at a point near k = (0.33, 0.44, 0.08). Bands are paired in order of energy, which understates a splitting where they cross. Here k is in the reciprocal axes of the conventional cell."]}, "run_times": {"this_property": ["r²SCAN+U+rVV10 single point with band energies (52 atoms, 80 k-points, bands at 125 k-points, spin-polarised): 2.9 min on 16 vCPUs (AMD EPYC).", "r²SCAN+U+rVV10 single point, 8 runs (spin-polarised): from 42 s (52 atoms, 48 k-points) to 1.8 min (104 atoms, 24 k-points) on 16 vCPUs (AMD EPYC), summing to 9.7 min.", "Together these used 3.4 vCPU-hours."]}}